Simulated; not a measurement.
{"formula": "KPb2Cl5", "space_group": "P2_1/c", "property": "the gap in a hybrid whose share of exact exchange follows the crystal's screening", "method": {"name": "a dielectric-dependent hybrid, starting from the crystal as relaxed in r²SCAN+rVV10", "program": "dft", "run_in": "DD-r²SCANH with spin–orbit coupling", "in_general": "DD-r²SCANH is r²SCAN with a share 1/ε∞ of exact exchange at every range. Elements beyond Ni bring spin–orbit coupling, except beside some lanthanides. Zero-point motion, narrowing wide gaps by up to 1 eV, is omitted. Allowing for both, over 39 solids (Riemelmoser et al., 2026, Nat. Commun. 17, 8323) its mean error was 0.1 eV for gaps under 4.5 eV and 0.4 above. HSE06 rivals it only below 2 eV. The DFT code gives the permittivity and the levels, and our own scripts find the band edges among them.", "caveats": ["This hybrid has no fitted number, but its authors chose r²SCAN as its base by agreement with measured band gaps, and this crystal may have been among those compared."]}, "values": {"band_gap_by_DD-r²SCANH_in_eV": 4.95, "excess_of_the_least_direct_gap_over_the_band_gap_by_DD-r²SCANH_in_eV": 0.1, "electronic_permittivity_by_r²SCAN": 3.93}, "structure": {"cell": {"a": 8.81, "b": 7.871, "c": 12.409, "beta": 89.98}, "sites": [["K", "4e", 0.0088, 0.0513, 0.3302], ["Pb", "4e", 0.2449, 0.5689, 0.4931], ["Pb", "4e", 0.5065, 0.0124, 0.3248], ["Cl", "4e", 0.0422, 0.1786, 0.0843], ["Cl", "4e", 0.2638, 0.6891, 0.7222], ["Cl", "4e", 0.2702, 0.156, 0.8113], ["Cl", "4e", 0.2747, 0.5386, 0.9988], ["Cl", "4e", 0.4571, 0.1671, 0.0978]], "relaxed_in": "r²SCAN+rVV10", "starting_structure": "a measured one from the Crystallography Open Database"}, "notes_on_the_results": {"notes": ["The DFT code calculated the crystal as relaxed in r²SCAN+rVV10, with no atom moved, in the dielectric-dependent hybrid DD-r²SCANH, which here is r²SCAN with 25.4% exact exchange at every range.", "That share is the inverse of the electronic permittivity, which by perturbation theory in r²SCAN is 3.93, the mean of the principal values 3.86, 3.93 and 4.01.", "Band gap in DD-r²SCANH, with spin–orbit coupling: 4.95 eV, indirect, from Γ to a point near k = (0.09, 0.3, 0.48). The least direct gap is 5.05 eV, at a point near k = (0.12, 0.21, 0.14). Without the coupling the band gap is 5.61 eV. Here k is in the reciprocal axes of the conventional cell."]}, "run_times": {"this_calculation": ["r²SCAN DFPT permittivity and Born charges with their ground state (32 atoms, 18 k-points, 96-point k-mesh for the field's response in a reduced basis): 21 min on 16 vCPUs (Intel Xeon).", "r²SCAN-based global hybrid single point with band energies (32 atoms, 8 k-points, bands at 6 k-points): 3.0 min on 32 vCPUs (AMD EPYC).", "r²SCAN+SOC single point with band energies (32 atoms, 8 k-points, with a search for the band edges over many further k-points): 2.6 h on 16 vCPUs (AMD EPYC).", "r²SCAN-based global hybrid+SOC single point with band energies (32 atoms, 8 k-points, bands at 4 k-points): 21 min on 32 vCPUs (AMD EPYC).", "Together these used 60 vCPU-hours."]}}